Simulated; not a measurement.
{"formula": "MgNb4VO12", "space_group": "P1", "property": "effective masses", "method": {"name": "r²SCAN+U without spin–orbit coupling or phonons, as the bare bands' conductivity masses, averaged over each edge's carriers at 300 K", "program": "The DFT code and BoltzTraP2 26.3.1"}, "notes": ["A carrier's mass is the harmonic mean over directions.", "The distance to the next band is the least at one k-point, among the states within 0.1 eV of the edge.", "The moments are held in their order, which a real crystal may have lost at 300 K. Another order, even of nearly the same energy, can halve or double a heavy mass.", "Values are capped at 50 mₑ. A heavier mass is only rough, and the interpolation's noise can make it far too light.", "The calculated cell is nearly 4 copies of a smaller one. That folds the bands, so the next band can be the same one, brought from another wavevector.", "These masses can depend strongly on the U, and with the same U two codes differed by a quarter in one of our tests. Real carriers in such a crystal may hop as small polarons, which are left out.", "The remaining notes are on the crystal's structure and ground state.", "In our tests on oxides, the gap in r²SCAN with a U missed measured ones by 0.5 eV on average, and was about as often too wide as too narrow.", "r²SCAN+U can choose the wrong magnetic order, or give one to a crystal that really has none."], "caution": "Some of these results are doubtful; see the notes after them.", "values": {"electron_mass_mₑ": 1.6, "electron_masses_by_direction_mₑ": {"at 2° from b": 0.88, "at 2° from the normal to the bc plane": 1.4, "normal to the ab plane": 16}, "electron_density_of_states_mass_mₑ": 2.2, "effective_density_of_conduction_states_at_300_K_per_cm3": 8.1e+19, "distance_to_the_next_conduction_band_of_its_spin_eV": 0.48, "hole_mass_mₑ": 22, "hole_masses_by_direction_mₑ": {"at 11° from [1−10]": 11, "at 9° from the normal to the ab plane": 39, "at 15° from [110]": "over 50"}, "hole_density_of_states_mass_mₑ": 11, "effective_density_of_valence_states_at_300_K_per_cm3": 9.2e+20, "distance_to_the_next_valence_band_of_its_spin_eV": 0.1}, "structure": {"cell": {"a": 5.144, "b": 5.516, "c": 7.707, "alpha": 84.37, "beta": 89.74, "gamma": 89.84}, "sites": [["Mg", "1a", 0, 0.0004, -0.0003], ["Nb", "1a", 0.0062, 0.4387, 0.7104], ["Nb", "1a", 0.0103, 0.4079, 0.2345], ["Nb", "1a", 0.5074, 0.9383, 0.7113], ["Nb", "1a", 0.5068, 0.9095, 0.2382], ["V", "1a", 0.5098, 0.5132, 0.0121], ["O", "1a", 0.118, 0.3952, 0.4576], ["O", "1a", 0.1957, 0.0817, 0.7796], ["O", "1a", 0.1991, 0.7046, 0.1333], ["O", "1a", 0.3088, 0.1957, 0.1355], ["O", "1a", 0.3182, 0.5809, 0.7799], ["O", "1a", 0.3958, 0.8981, 0.4614], ["O", "1a", 0.6402, 0.8704, 0.956], ["O", "1a", 0.6855, 0.5759, 0.2507], ["O", "1a", 0.7042, 0.2056, 0.6575], ["O", "1a", 0.8116, 0.7074, 0.6532], ["O", "1a", 0.8262, 0.0775, 0.2429], ["O", "1a", 0.8781, 0.3741, 0.9553]], "relaxed_in": "r²SCAN+U (U = 1 eV on V)", "starting_structure": "a calculated one from the Materials Project"}, "ground_state": {"method": "r²SCAN+U", "program": "dft", "energy_above_hull_meV_per_atom": 65, "magnetic_order": "antiferromagnetic"}, "notes_on_the_results": {"notes": ["Holes: 10.6 mₑ at 11° from [1−10], 39.2 at 9° from the normal to the ab plane and 60 at 15° from [110], with a harmonic mean of 22.0. Their density-of-states mass, with all bands and valleys, is 11.0 mₑ. At the edge's own wavevector, the next band of its spin lies 0.16 eV lower. Among the states within 0.1 eV of the edge, that vertical distance falls to about 0.10 eV.", "The gap of these bands, 0.54 eV, is well under HSE06's, 1.08, but HSE06 can overstate the gaps of such compounds, so either may be the nearer.", "The real crystal may be a metal, without these band edges.", "The remaining notes are on the crystal's structure and ground state.", "Learned potentials relaxed some other structures of this formula and put them higher, and DFT didn't calculate them, so one may still be lower."], "on_the_method": {"known_error": "We have no test on magnets or on bands as narrow as its holes', whose masses depend strongly on the functional and the U, and whose real carriers often hop as small polarons."}}, "run_times": {"this_property": ["r²SCAN+U single point with band energies, 5 runs (36 atoms, 96 k-points, spin-polarised): from 2.4 min (bands at 68 k-points) to 5.0 min (bands at 320 k-points) on 16 vCPUs (AMD EPYC), summing to 21 min.", "BoltzTraP2, band interpolation and Boltzmann transport (36 atoms, 10 bands, 591 irreducible k-points): 13 s on 4 vCPUs (AMD EPYC).", "Together these used 5.7 vCPU-hours."]}}